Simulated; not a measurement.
{"formula": "V3S4", "space_group": "C2/m", "property": "a calculation that gave no result", "of": {"calculation": "a search for hops in a learned potential", "settings": {"ion": "S", "by": "interstitial"}}, "method": {"name": "a search for hops in a learned potential, for the crystal as relaxed in r²SCAN", "program": "UPET 0.3.1, and the DFT code"}, "notes": ["The remaining notes are on the crystal's structure and ground state.", "r²SCAN can give a metal moments that are too large, or that the real one lacks, and can choose the wrong order.", "r²SCAN's large moments on V made several metals' volumes over 5% too large in our tests."], "caution": "The crystal's structure or ground state is in some doubt; see the notes after the results.", "structure": {"cell": {"a": 12.696, "b": 3.401, "c": 6.013, "beta": 116.42}, "sites": [["V", "2a", 0, 0, 0], ["V", "4i", 0.2596, 0, 0.2921], ["S", "4i", 0.1165, 0, 0.4458], ["S", "4i", 0.3645, 0, 0.0233]], "relaxed_in": "r²SCAN", "starting_structure": "a measured one from the Crystallography Open Database"}, "ground_state": {"method": "r²SCAN", "program": "dft", "energy_above_hull_meV_per_atom": 0, "magnetic_order": "antiferromagnetic"}, "notes_on_the_results": {"notes": ["No barrier is given for interstitial S, since the search in the learned potential failed to reach the saddle of a hop that may decide the barrier. So DFT had no sound path to calculate. The search ran in the learned potential PET-OMat, in a supercell of 112 atoms that repeats every 9.1 Å, with the crystal's lattice held. The interstitial and its saddles were then relaxed again in a cell of 224 atoms (12.0 Å), whose energies are given. The interstitial can rest in several forms. Form A is a pair of S atoms 1.97 Å apart that share one S2 site. Form B, which is 0.29 eV higher, is at (0.52, 0.00, 0.34), with 3 V at 2.36 to 2.39 Å and 3 S at 2.41 to 2.51 Å. Form C, which is 0.40 eV higher, is a pair of S atoms 2.01 Å apart that share one S1 site. Form D, which is 0.74 eV higher, is at (0.51, 0.32, 0.33), with 1 V at 2.23 Å and 1 S at 2.01 Å. Energies are counted from the interstitial's lowest form. The interstitial's lowest hops are one from form A to form B, in which 2 atoms move together, by 0.98 and 0.82 Å, with its saddle at 0.50 eV; one from form A to form A, in which 3 atoms move together, by 2.54, 0.82 and 0.82 Å, at 0.62 eV; one from form B to form C, in which 2 atoms move together, by 1.04 and 1.03 Å, at 0.78 eV; one from form A to form D, in which 2 atoms move together, by 1.41 and 0.82 Å, at 0.81 eV; one from form D to form D, of 1.20 Å along b, at 0.83 eV. Of 40 candidate hops, 10 were followed to a saddle, and 4 of those proved to be several hops in a row. As the potential relaxes them, without DFT, the hops that it followed to a saddle cross the crystal along b at 0.78 eV, which is at best an upper limit. That figure doesn't count as a value. Halfway along, and roughly relaxed by the potential in the smaller cell, one hop whose saddle wasn't reached lies at 0.76 eV. The search broke down there, so that is no result. Its band had its highest image at 4.57 eV when given up, which is no result either. Every barrier, place, length and energy here, but the perfect crystal's, comes from structures that the learned potential relaxed and DFT didn't. Fixed settings of the search for hops, unless a run says otherwise: BFGS relaxes the defect's forms to 0.015 eV/Å or for 150 steps, whichever comes first. A band starts with 5 to 9 images between its ends, and has springs of 1 eV/Å² and the improved tangent. FIRE moves it to 0.3 eV/Å or for 25 steps, and then, with its top image climbing and looser limits for the others, to 0.04 eV/Å or for 80 steps. A band that passes a resting place is split there. A top image that hasn't settled is then moved on its own, by BFGS. A hop is given up if its ends relax to other places, if over 0.12 eV/Å is left on its top image, or if an atom jumps over 2.2 Å between images. In a larger cell BFGS relaxes each form and saddle to 0.01 eV/Å or for 110 steps, with a saddle kept from moving along its band. Any band still running 120 minutes into the search is stopped, and so is any relaxation at 180 minutes. Within one search, any second potential only recalculates the energies, with no atom moved, and its figures aren't given here.", "The remaining notes are on the crystal's structure and ground state.", "Its volume ends 6% larger than in the measured structure from which it began, which is beyond the usual error.", "In its magnetic order, a distortion strains the crystal by up to 1.0% and shifts atoms by up to 0.02 Å, which is averaged out in the structure that is given.", "The ground state's bands, in r²SCAN, touch or overlap only slightly, and that functional can close a real gap."]}, "run_times": {"this_calculation": ["The learned potential PET-OMat, relaxations and nudged elastic bands for an interstitial's hops (113 atoms, at least 10 paths, minima and saddles relaxed again with 225 atoms): 64 min on 16 vCPUs (AMD EPYC)."]}}